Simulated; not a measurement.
{"material": "amorphous Si₈₅Al₁₅ oxynitride with 62% N", "family": "silicate glasses and oxynitrides", "design": {"base": "Si", "second": "Al", "second_percent": 15, "third": null, "third_percent": 0, "fourth": null, "fourth_percent": 0, "nitrogen": 62}, "nominal_atomic_percent": {"Al": 6.07, "N": 36.89, "O": 22.61, "Si": 34.42}, "method": "One cell of this glass, which learned potentials quenched from the melt and DFT then relaxed. One cell's values scatter about the glass's. Springs kept the hot anions from pairing. So fast a quench leaves more disorder than a real glass has, and the composition may really crystallise or unmix. VASP then calculated the cells in r²SCAN+rVV10 at one k-point, without spin. A cell counts as relaxed if no force is over 0.15 eV/Å. A learned potential proposes how the ions follow a strain or a field, and directions in which it slides are pinned. That can leave one cell's modulus a fifth too high. The moduli are Voigt's averages, an upper bound. Neighbours are counted within 1.32 times the cation's usual distance to its three nearest anions, and their means are over the cations. The mean bond length averages each kind of bond's median. The formation energy is from the elements' crystals and molecules, whose runs had their own cutoff and k-meshes, with no correction. The electrons' responses are plain r²SCAN's. The spectrum is of independent electrons on a finer mesh, with the empty bands raised by HSE06's shift. Tauc's line is fitted where α is 30,000 to 200,000 per cm, and no gap is given where it ends well below the cells' lowest transitions. The index is at 633 nm, from ε∞ in a finite field, with that spectrum's dispersion.", "check_against_measurements": {"summary": "Against measurements on dense films and bulk glasses of oxides and oxynitrides, this method's mean error, and its root-mean-square error in a change, were: density 1% low and 5% (45 cases); Young's modulus 18% low and 21% (29 cases); index 1% high and 3% (34 cases); dielectric constant κ 3% low and 37% (76 cases); Tauc gap 13% low and 23% (31 cases, and 1 with no value). Over amorphous materials of all sorts, they were 1% high and 2% for 50 bond lengths, and 1% high and 13% for 53 coordination numbers. No formation energy or thermal conductivity was compared.", "properties": {"density": {"bar": "met", "least_change_taken_as_resolved": "12%"}, "Young's modulus": {"bar": "missed, with an error in a change of 21% (23% among films), against a bar of 11% and 64% for predicting no change", "least_change_taken_as_resolved": "26%"}, "refractive index": {"bar": "missed, with an error in a change of 4.1% among films, against a bar of 3.5% and 19% for predicting no change", "least_change_taken_as_resolved": "7%"}, "dielectric constant κ": {"bar": "missed, with an error in a change of 37% (45% among films), against a bar of 15% and 90% for predicting no change", "least_change_taken_as_resolved": "45%"}, "Tauc gap": {"bar": "missed, with an error in a change of 23%, against a bar of 9% and 39% for predicting no change", "least_change_taken_as_resolved": "26%"}, "mean bond length": {"bar": "missed, with an error in a change of 2.7% among films, against a bar of 2% and 22% for predicting no change", "least_change_taken_as_resolved": "4%"}, "mean coordination number": {"bar": "missed, with an error in a change of 13% (15% among films), against a bar of 10% and 69% for predicting no change", "least_change_taken_as_resolved": "17%"}}}, "atoms_in_the_cell": {"Al": 6, "N": 36, "O": 23, "Si": 34}, "density_g_per_cm3": 2.613, "youngs_modulus_gpa": 137.132, "mean_coordination": 3.95, "mean_bond_length_angstrom": 1.724, "formation_energy_ev_per_atom": -1.696, "static_dielectric_constant": 6.742, "refractive_index": 1.773, "tauc_gap_ev": 4.654, "bulk_modulus_gpa": 90.023, "shear_modulus_gpa": 55.024, "electronic_dielectric_constant": 3.074, "hse06_gap_between_levels_at_gamma_ev": 4.723, "failures": [], "structure_from_the_learned_potential": {"cubic_cell_side_angstrom": 10.837, "positions_angstrom": {"Al": [[1.229, 10.75, 1.943], [0.693, 0.957, 9.799], [8.753, 6.094, 2.501], [1.06, 4.98, 6.188], [6.842, 4.062, 4.78], [10.757, 4.513, 8.875]], "N": [[0.435, 2.237, 3.362], [1.787, 1.285, 0.551], [1.522, 5.96, 7.581], [6.898, 0.752, 6.034], [6.947, 2.487, 3.656], [1.193, 4.062, 1.458], [9.676, 0.826, 10.122], [7.967, 5.369, 4.078], [9.478, 3.229, 5.317], [7.111, 3.439, 6.74], [1.114, 1.505, 5.627], [2.429, 7.812, 8.875], [3.385, 3.05, 10.474], [0.322, 3.529, 7.282], [9.155, 1.405, 7.459], [4.033, 4.984, 8.594], [3.339, 2.544, 3.747], [10.229, 10.519, 1.685], [9.355, 2.512, 1.603], [2.503, 6.491, 0.774], [5.394, 5.751, 0.531], [6.795, 5.976, 7.124], [2.528, 3.926, 5.861], [8.358, 5.94, 0.668], [1.166, 8.716, 2.12], [5.16, 2.055, 8.371], [7.004, 0.217, 9.063], [2.42, 0.269, 3.258], [9.74, 7.645, 2.692], [6.633, 4.741, 9.507], [10.674, 6.256, 9.602], [5.098, 4.853, 5.087], [4.255, 7.151, 6.857], [4.369, 9.766, 8.419], [4.992, 2.262, 5.611], [9.023, 4.254, 8.276]], "O": [[3.572, 5.191, 2.572], [1.319, 6.314, 3.298], [0.236, 8.328, 4.974], [7.612, 0.906, 1.371], [4.067, 7.895, 2.013], [10.596, 5.655, 5.29], [4.353, 0.457, 10.258], [5.204, 0.269, 3.791], [2.607, 2.362, 8.04], [6.927, 3.622, 1.236], [8.22, 7.289, 9.023], [8.887, 7.35, 6.399], [9.687, 8.336, 0.083], [10.048, 4.696, 2.968], [9.155, 9.775, 6.46], [9.356, 0.692, 4.744], [2.77, 9.334, 0.141], [0.082, 8.346, 7.655], [6.598, 8.581, 7.311], [0.611, 3.074, 9.864], [4.444, 1.41, 1.644], [5.251, 7.315, 9.243], [1.641, 10.552, 9.019]], "Si": [[10.421, 1.899, 4.794], [10.66, 3.346, 2.255], [8.493, 0.816, 8.941], [2.821, 9.45, 9.285], [4.151, 6.307, 1.497], [2.594, 8.148, 1.237], [7.696, 7.383, 7.488], [7.624, 2.421, 2.084], [3.959, 3.512, 5.037], [3.089, 6.428, 7.976], [5.114, 8.316, 7.926], [10.073, 8.456, 6.283], [1.743, 3.067, 0.199], [3.565, 1.475, 0.328], [3.939, 1.025, 3.113], [2.012, 5.461, 2.069], [0.427, 7.687, 3.471], [1.695, 2.683, 6.734], [5.342, 0.378, 8.974], [10.229, 8.816, 1.529], [8.558, 0.4, 6.149], [6.073, 2.122, 6.907], [6.973, 4.965, 0.349], [9.214, 6.887, 10.273], [0.822, 7.196, 8.536], [9.464, 4.777, 4.575], [1.897, 1.692, 4.066], [3.846, 3.164, 8.797], [5.303, 5.913, 6.332], [5.244, 5.73, 9.636], [6.101, 1.341, 4.615], [7.398, 4.562, 7.988], [9.444, 3.105, 7.077], [9.231, 0.877, 0.972]]}}, "structure_relaxed_by_dft": {"cubic_cell_side_angstrom": 10.813, "positions_angstrom": {"Al": [[1.231, 10.712, 1.929], [0.685, 0.981, 9.78], [8.717, 6.081, 2.505], [1.056, 4.973, 6.174], [6.826, 4.04, 4.769], [10.72, 4.48, 8.864]], "N": [[0.433, 2.221, 3.342], [1.788, 1.287, 0.563], [1.526, 5.996, 7.526], [6.876, 0.743, 6.016], [6.923, 2.478, 3.64], [1.19, 4.053, 1.459], [9.655, 0.814, 10.102], [7.94, 5.352, 4.078], [9.463, 3.212, 5.304], [7.122, 3.432, 6.706], [1.114, 1.5, 5.608], [2.424, 7.814, 8.865], [3.388, 3.05, 10.455], [0.324, 3.527, 7.269], [9.126, 1.396, 7.435], [4.003, 4.997, 8.582], [3.337, 2.52, 3.734], [10.209, 10.491, 1.687], [9.322, 2.5, 1.581], [2.502, 6.487, 0.781], [5.388, 5.761, 0.529], [6.77, 5.97, 7.11], [2.518, 3.923, 5.839], [8.34, 5.922, 0.67], [1.165, 8.683, 2.146], [5.172, 2.067, 8.359], [6.986, 0.214, 9.04], [2.423, 0.243, 3.239], [9.719, 7.619, 2.71], [6.602, 4.735, 9.479], [10.656, 6.217, 9.583], [5.092, 4.84, 5.064], [4.252, 7.159, 6.825], [4.357, 9.753, 8.386], [4.984, 2.261, 5.594], [8.992, 4.228, 8.274]], "O": [[3.576, 5.17, 2.569], [1.322, 6.286, 3.308], [0.251, 8.318, 4.993], [7.586, 0.881, 1.364], [4.067, 7.9, 2.01], [10.566, 5.644, 5.273], [4.317, 0.451, 10.21], [5.201, 0.249, 3.772], [2.621, 2.373, 8.015], [6.9, 3.606, 1.223], [8.209, 7.27, 9.016], [8.879, 7.324, 6.396], [9.693, 8.305, 0.096], [10.013, 4.678, 2.952], [9.129, 9.749, 6.463], [9.332, 0.672, 4.723], [2.735, 9.338, 0.153], [0.057, 8.347, 7.694], [6.601, 8.574, 7.301], [0.612, 3.037, 9.843], [4.458, 1.394, 1.628], [5.229, 7.321, 9.224], [1.639, 10.564, 8.994]], "Si": [[10.399, 1.88, 4.777], [10.627, 3.331, 2.241], [8.48, 0.798, 8.918], [2.813, 9.453, 9.264], [4.146, 6.306, 1.501], [2.581, 8.143, 1.248], [7.684, 7.364, 7.483], [7.589, 2.402, 2.068], [3.944, 3.508, 5.013], [3.085, 6.447, 7.943], [5.106, 8.31, 7.893], [10.059, 8.438, 6.3], [1.753, 3.063, 0.202], [3.56, 1.472, 0.324], [3.934, 1.003, 3.091], [2.008, 5.446, 2.068], [0.425, 7.656, 3.493], [1.694, 2.677, 6.715], [5.326, 0.377, 8.938], [10.209, 8.789, 1.55], [8.531, 0.389, 6.13], [6.071, 2.119, 6.888], [6.953, 4.954, 0.341], [9.204, 6.858, 10.263], [0.823, 7.18, 8.533], [9.438, 4.755, 4.564], [1.895, 1.668, 4.047], [3.85, 3.177, 8.78], [5.304, 5.939, 6.27], [5.219, 5.733, 9.614], [6.081, 1.327, 4.6], [7.377, 4.554, 7.967], [9.41, 3.097, 7.061], [9.204, 0.861, 0.969]]}}, "run_times": ["melt and quench on the learned potential PET-MAD-S 1.6 (with VASP's single points, to correct its pressure), 6 runs (99 to 101 atoms): 5,677 to 8,436 s each on 4 vCPUs (AMD EPYC).", "r²SCAN+rVV10 relaxation in VASP, 6 runs (99 to 101 atoms): 157 to 412 s each on 16 vCPUs (AMD EPYC, Intel Xeon).", "r²SCAN response to a field in VASP, 4 runs (99 to 101 atoms): 530 to 1,047 s each on 16 vCPUs (AMD EPYC, Intel Xeon).", "r²SCAN+rVV10 force constants in VASP, 4 runs (99 to 101 atoms): 413 to 717 s each on 16 vCPUs (AMD EPYC, Intel Xeon).", "r²SCAN+rVV10 elastic constants in VASP, 6 runs (99 to 101 atoms): 485 to 1,148 s each on 16 vCPUs (AMD EPYC, Intel Xeon).", "HSE06 levels in VASP, 4 runs (99 to 101 atoms): 94 to 132 s each on 16 vCPUs (AMD EPYC).", "r²SCAN optical spectrum in VASP, 4 runs (99 to 101 atoms): 345 to 1,259 s each on 16 vCPUs (AMD EPYC, Intel Xeon)."]}